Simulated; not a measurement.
{"formula": "Ag3SCl", "space_group": "P2_1", "property": "orbital make-up of the electronic states", "method": {"name": "r²SCAN, with Löwdin's projections of the states", "program": "our DFT code", "known_error": "In our tests on 61 crystals, our DFT code and VASP agreed within 0.05 eV on a centre and 1 point on a share nine times in ten, but another choice of orbitals often changes a share by 10 to 60% of itself, and typically moves a centre by 0.1 eV, or by 0.3 for an early metal's d and 0.7 for a metal's p."}, "notes": ["Our DFT code projects the states on free atoms' orbitals, made orthogonal by Löwdin's method, and our own script averages over energy, so counts and shares are approximate.", "A shell's centre is the mean energy of the middle 80% of its filled states, over all its element's atoms, and its marks are the means around their 10% and 90% points. Its count includes its share of the bonds, so a formally empty shell has one too.", "Energies are from the valence-band top, and states are counted down to −12 eV, or −17 for S 3p and Cl 3p. A shell may have gaps between its marks, so its centre is a mean and needn't be a level. Weight in a distant band can pull a mark far out, and the centre too.", "The shares of the highest filled and the lowest empty state are means over any states that are degenerate with them. Those within 0.3 eV can differ, since a flatter band nearby can outweigh that state.", "The remaining notes are on the crystal's structure and ground state.", "r²SCAN puts Cu's and Ag's filled d levels too high, so such a compound's gap is typically 0.6 to 1.1 eV too narrow, and can close."], "caution": "Some of these results are doubtful; see the notes after them.", "structure": {"cell": {"a": 4.382, "b": 4.826, "c": 10.259, "beta": 90.15}, "sites": [["Ag", "2a", 0.137, 0, 0.4487], ["Ag", "2a", 0.1808, 0.7009, 0.866], ["Ag", "2a", 0.3426, 0.1972, 0.7121], ["S", "2a", 0.3484, 0.6981, 0.6371], ["Cl", "2a", 0.1992, 0.6959, 0.1092]], "relaxed_in": "r²SCAN", "starting_structure": "a calculated one from the Alexandria database"}, "values": {"filled_shells": {"Ag 4d": {"electrons_per_atom": 9.8, "centre_eV": -3.34, "lower_mark_eV": -4.8, "upper_mark_eV": -1.8}, "S 3p": {"electrons_per_atom": 4.9, "centre_eV": -3.22, "lower_mark_eV": -5.7, "upper_mark_eV": -0.5}, "Cl 3p": {"electrons_per_atom": 5.6, "centre_eV": -3.34, "lower_mark_eV": -4.9, "upper_mark_eV": -1.3}}, "shares_within_0.3_eV_of_the_valence_band_top_percent": {"S 3p": 42, "Ag 4d": 37, "Cl 3p": 11, "the rest": 9}, "shares_within_0.3_eV_of_the_conduction_band_bottom_percent": {"Ag 4d": 14, "S 3p": 13, "Cl 3p": 2, "the rest": 72}, "shares_of_the_highest_filled_state_percent": {"S 3p": 47, "Ag 4d": 35, "Cl 3p": 10, "the rest": 7}, "shares_of_the_lowest_empty_state_percent": {"Ag 4d": 15, "S 3p": 10, "the rest": 75}}, "ground_state": {"method": "r²SCAN", "program": "our DFT code", "energy_above_hull_meV_per_atom": 15, "magnetic_order": "none"}, "notes_on_the_results": {"notes": ["The rest of the states lies in shells that aren't named, such as most elements' outer s, or in no orbital, as between the atoms. At the conduction-band bottom it is so large that the named shells are a poor description. Most metals' empty p shells aren't projected on, so their neighbours' counts and shares take in part of that weight."]}, "run_times": {"this_property": ["Our DFT code, r²SCAN single point with density of states (10 atoms, 126 k-points, 936-point k-mesh for the density of states): 77 s on 16 vCPUs (Intel Xeon)."]}}